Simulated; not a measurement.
{"formula": "BaPd3Al2", "space_group": "P6/mmm", "property": "plasma frequency and Fermi velocity", "method": {"name": "r²SCAN", "program": "The DFT code and BoltzTraP2 26.3.1", "known_error": "In our tests on 28 metals, its plasma frequencies missed the measured ones by 13% in the median and were mostly too high, most of all in the magnets Fe and FeSn, at 1.7 and 2.6 times the measured."}, "notes": ["BoltzTraP2 interpolated the bands from 2304 irreducible k-points. The sums over the Fermi surface are at 300 K, without spin–orbit coupling. The plasma frequency is Drude's, unscreened. All electrons are taken to have one mean free path λ, which isn't calculated. Correlations that make electrons heavier are left out."], "structure": {"cell": {"a": 5.834, "c": 3.931}, "sites": [["Ba", "1a", 0, 0, 0], ["Pd", "3g", 0.5, 0, 0.5], ["Al", "2c", "1/3", "2/3", 0]], "relaxed_in": "r²SCAN", "starting_structure": "a calculated one from the Alexandria database"}, "values": {"plasma_frequency_eV": 4.63, "rms_fermi_velocity_1e5_m_per_s": 8.19, "resistivity_times_mean_free_path_1e-16_ohm_m2": 21.2, "lowest_plasma_frequency_eV": 2.36, "highest_plasma_frequency_eV": 7.29, "resistivity_times_mean_free_path_along_best_axis_1e-16_ohm_m2": 9.39, "resistivity_times_mean_free_path_along_worst_axis_1e-16_ohm_m2": 56.7}, "ground_state": {"method": "r²SCAN", "program": "dft", "energy_above_hull_meV_per_atom": 19, "magnetic_order": "none"}, "notes_on_the_results": {"notes": ["The plasma frequency is 2.36 eV in the ab plane and 7.29 along c, with a root mean square of 4.63. On their own k-mesh, these sums have 0.24 states per eV and atom at the Fermi level.", "The resistivity times λ is 56.7 × 10⁻¹⁶ Ω m² in the ab plane and 9.39 along c, with a harmonic mean of 21.2."]}, "run_times": {"this_property": ["r²SCAN single point with band energies, 2 runs (6 atoms, 490 k-points): 14 s (bands at 144 k-points) and 15 s (bands at 70 k-points) on 4 vCPUs (AMD EPYC).", "r²SCAN single point with band energies, 8 runs (6 atoms, 490 k-points): from 6 s (bands at 320 k-points) to 13 s (bands at 1,152 k-points) on 16 vCPUs (AMD EPYC), summing to 68 s.", "BoltzTraP2, band interpolation and Boltzmann transport, 5 runs (6 atoms, 5 bands): from 10 s (144 irreducible k-points) to 50 s (2,304 irreducible k-points) on 4 vCPUs (AMD EPYC), summing to 96 s.", "Together these used 26 vCPU-minutes."]}}